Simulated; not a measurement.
{"formula": "CoNi7Si8", "space_group": "P-1", "property": "surface energy and work function", "of": {"face": "(0 1 -1)", "terminations": ["Si, with Ni at 0.20 Å, Ni at 0.56 Å, Si at 0.76 Å, Ni at 0.95 Å, Si at 1.14 Å, Si at 1.29 Å and Ni at 1.42 Å beneath it as cut", "Ni, with Si at 0.19 Å, Si at 0.34 Å and Ni at 0.47 Å beneath it as cut"]}, "method": {"name": "r²SCAN on a slab", "program": "dft", "known_error": "In our r²SCAN tests, work functions were 0.2 eV too low on average and up to 0.7 (37 faces of 16 crystals), and five elements' mean surface energies within 21% of measurement; compounds' are untested."}, "notes": ["The slab has no spin, so any moment that Ni would take up at the face is left out.", "The surface stress is rough: in our test on one face of a metal, it went from 0.8 to 1.9 N/m with the mesh and the thickness.", "The slab's two sides differ, so its energy and stress are their means, and any pair of numbers is in the order of the terminations.", "The slab is bare and stoichiometric. A learned potential (PET-OMat) chose its cut and starting positions, from which r²SCAN relaxed it, with its middle held. A reconstruction may have been missed, and no other thickness was tried.", "The remaining notes are on the crystal's structure and ground state.", "r²SCAN puts the magnetic metals Cr, Fe and Co too low in energy beside many of their compounds, so one that has been made can seem unstable, most of all where that element is among its competing phases."], "structure": {"cell": {"a": 7.584, "b": 7.594, "c": 8.358, "alpha": 114.41, "beta": 114.36, "gamma": 95.2}, "sites": [["Co", "2i", 0.0947, 0.2865, 0.374], ["Ni", "2i", 0.0367, 0.3459, 0.8735], ["Ni", "2i", 0.1533, 0.9639, 0.1242], ["Ni", "2i", 0.2126, 0.9029, 0.6225], ["Ni", "2i", 0.2856, 0.5969, 0.3752], ["Ni", "2i", 0.3476, 0.5366, 0.8774], ["Ni", "2i", 0.4047, 0.2145, 0.6269], ["Ni", "2i", 0.4658, 0.1552, 0.1263], ["Si", "2i", 0.0152, 0.4361, 0.6228], ["Si", "2i", 0.0686, 0.9912, 0.3747], ["Si", "2i", 0.1823, 0.265, 0.1284], ["Si", "2i", 0.2335, 0.8173, 0.873], ["Si", "2i", 0.262, 0.6828, 0.1252], ["Si", "2i", 0.3176, 0.2359, 0.8755], ["Si", "2i", 0.4259, 0.51, 0.6218], ["Si", "2i", 0.4865, 0.0684, 0.3751]], "relaxed_in": "r²SCAN", "starting_structure": "an ordered model of a disordered alloy, made by putting other elements into a structure from the Materials Project or the Crystallography Open Database and relaxing it with the learned potential PET-OMat", "slab": {"atoms": 64, "thickness_A": 13.1, "surface_cell": {"a": 7.58, "b": 8.36, "gamma": 114.4}}}, "values": {"mean_surface_energy_J_per_m2": 2.05, "work_function_eV": [4.89, 4.76], "mean_tensile_surface_stress_averaged_over_directions_N_per_m": 2.2, "outer_atoms_move_out_from_slab_middle_A": [{"Si": -0.34}, {"Ni": -0.27}]}, "ground_state": {"method": "r²SCAN", "program": "dft", "energy_above_hull_meV_per_atom": 2, "magnetic_order": "none"}, "notes_on_the_results": {"notes": ["The cut breaks 27.7 Ni–Si (2.27 to 2.41 Å), 10.4 Ni–Ni (2.63 to 2.69 Å) and 6.9 Si–Si (2.63 to 2.66 Å) bonds per nm², for the two new faces together.", "Another cut of this face gives 2.05 J/m², as the mean of its two sides.", "Another cut of this face gives 2.11 J/m²."]}, "run_times": {"this_property": ["The learned potential PET-OMat, first guess at the structure, which DFT may not use (32 atoms): 16 s on 4 vCPUs (Intel Xeon).", "The learned potential PET-OMat, screening and relaxations of candidate slabs, 4 runs (at most 112 atoms): from 44 s (1 face) to 3.5 min (14 faces) on 16 vCPUs, summing to 6.5 min.", "r²SCAN relaxation in a fixed cell, 6 runs (64 atoms, 25 k-points, cell with vacuum): from 76 s (5 steps) to 2.8 min (6 steps) on 16 vCPUs (AMD EPYC), summing to 10 min.", "r²SCAN single point, 9 runs: from 91 s (32 atoms, 560 k-points) to 3.5 min (64 atoms, 56 k-points, cell with vacuum) on 16 vCPUs (AMD EPYC), summing to 20 min.", "Together these used 9.9 vCPU-hours.", "These runs were for 6 cuts of its faces together."]}}